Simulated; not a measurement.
{"material": "amorphous SiO₂/largely crystalline HfO₂ with an oxide layer of Pr", "family": "dipole layers between amorphous silica and largely crystalline hafnia", "design": {"dopant": "Pr", "codopant": null, "share": 50}, "added_cations_1e14_per_cm2": {"Pr": 7.26}, "method": "Learned potentials made this structure. NEP89 quenched the two films, and PET-MAD relaxed them, and then, with every mass set to 25 u, melted the middle of the stack at 5000 K, held it at 3200 K for 4.5 ps, cooled it to 1400 K in 9 ps and then to 100 K, and relaxed it. r²SCAN in our DFT code at 500 eV (PAW, Γ point, dipole correction) then relaxed it for up to 12 steps, towards 0.12 eV/Å. Atoms tagged 0 stayed where the potentials put them, and those tagged 2 moved as one body. The undoped stacks' and crystalline oxides' values were calculated beforehand in our DFT code, with the same PAW files. A threshold shift is the vacuum step of a blank, which is the same stack with a layer of HfO₂, less this stack's. The learned potential is poor for open 4f shells, so it melted La in place of Pr, and only the DFT relaxation tells the two apart. There Pr is trivalent, with its 4f electrons held in the core, so their levels are left out of the gap.", "check_against_measurements": "This method missed its check: for six elements, differences between mean shifts were 0.32 V off, where 0.25 was allowed and predicting no change gives 0.44. That supports a large change's direction, and not its size. The other quantities are unchecked. No measured shift was compared for Pr.", "limits": "There is no silicon channel, gate metal or fixed charge, and the layer was put at the interface by hand. The potentials have no explicit long-range electrostatics. PET-MAD's energies favour large dipoles more than r²SCAN's do, so it probably exaggerates differences between layers. The slab's free faces can set its gap. The melt's height is fixed by an assumed volume for each oxide, which the added thickness mostly repeats.", "note": "This is one small glass. Its step scatters from glass to glass by 0.6 to 1.2 V, depending on the layer, so only the mean of many is a prediction. A state's shares are as our DFT code divides it among the atoms, and another division would give other shares.", "caution": "Some of these results are doubtful; see the notes after them.", "zero_of_the_shifts": "The blank only adds HfO₂ to HfO₂, which should shift nothing, yet its vacuum step lies 0.26 ± 0.05 V from that of the stack with no layer, for an unknown cause. So the zero of these shifts is unsure by about that much, and those from the blank were mostly more negative than the measured ones.", "threshold_shift_of_all_cells_V": {"mean": -0.682, "standard_error": 0.071, "cells": 128, "mean_from_the_stack_with_no_layer": -0.417}, "r2SCAN": {"vacuum_step_hafnia_less_silica_eV": -1.335, "slab_gap_eV": 3.645, "highest_filled_state_shares": {"Si": 0.0, "O": 0.96, "Hf": 0.03, "Pr": 0.01}, "lowest_empty_state_shares": {"Si": 0.01, "O": 0.44, "Hf": 0.13, "Pr": 0.41}, "threshold_shift_V": -0.748, "largest_force_left_eV_per_angstrom": 0.105, "dopants": {"Pr": {"effective_coordination_number": 5.86, "oxygen_bond_angstrom": 2.436, "share_of_its_oxygens_on_Si": 0.29, "share_of_its_oxygens_on_Hf": 0.74}}, "Si_O_Si_bridges": 44, "oxygens_on_one_Si": 8, "O_O_bonds": 0}, "structure_from_the_learned_potentials": {"cell_angstrom": [10.5, 10.5, 30.0], "elements": "Si Si Si O O Si O Si O O O O O Si O Si O Si O O O Si O O Si O O O O O Si Si Si O Si Si O Si O O O O Si O Si O O O O O Si Si O O O Si Si O O O Si O O Si O O O O O O O O Hf O O O Hf O O O O O O O O O O O Hf Hf O O O O Hf O Hf Hf Hf Hf Hf O O O O Hf O Hf O Hf Hf O O O O Hf O O Hf O Hf Hf Hf O O Hf Hf O Hf Hf O O O O Hf O O O O O O O O O O O O O Pr Pr O Pr Pr O O O Pr O O O Pr Pr O Pr", "tags": "10000010011110101010001000001111110011000001101000111111111011110110100012221221221222211111122111212121121212221121112221122111221221211122122111111111111111111111", "positions_angstrom": [[4.334, 6.598, 12.115], [4.351, 6.326, 9.079], [2.448, 8.462, 8.23], [2.838, 4.144, 6.39], [7.627, 9.33, 5.532], [5.653, 1.527, 7.979], [5.154, 0.748, 9.28], [7.677, 0.293, 6.226], [6.146, 0.677, 6.66], [10.492, 5.515, 13.099], [5.736, 5.706, 12.075], [3.843, 6.583, 10.6], [4.718, 8.051, 12.964], [7.079, 5.138, 6.332], [7.458, 1.844, 11.935], [1.261, 4.443, 6.64], [10.075, 4.0, 10.767], [0.442, 7.311, 6.581], [4.202, 9.738, 11.178], [1.574, 8.473, 6.846], [0.241, 3.421, 5.838], [9.214, 2.897, 6.155], [8.115, 4.742, 12.438], [8.537, 1.519, 5.496], [8.112, 7.9, 6.162], [5.745, 7.101, 8.92], [7.882, 7.853, 7.783], [10.353, 6.924, 8.031], [10.059, 3.098, 13.368], [8.04, 9.724, 11.471], [0.262, 7.35, 9.596], [8.519, 0.783, 11.437], [8.89, 8.449, 11.992], [0.974, 6.054, 10.233], [7.291, 6.694, 8.772], [4.309, 4.074, 7.068], [5.293, 0.241, 13.529], [7.284, 5.941, 11.685], [3.362, 9.729, 8.578], [4.557, 2.524, 7.381], [8.149, 4.062, 5.771], [8.451, 0.153, 7.644], [8.473, 1.536, 8.513], [9.671, 7.906, 10.65], [3.816, 0.097, 9.863], [7.405, 5.312, 7.924], [1.389, 8.489, 9.46], [3.285, 7.091, 8.144], [7.002, 2.208, 8.582], [9.685, 7.836, 5.728], [4.321, 9.714, 12.799], [9.761, 4.306, 12.336], [7.787, 6.114, 10.183], [4.41, 2.877, 11.573], [9.756, 0.727, 12.504], [9.898, 1.551, 13.878], [2.295, 1.007, 13.988], [9.072, 1.163, 9.958], [0.761, 0.952, 14.579], [4.376, 4.826, 8.503], [2.906, 2.489, 11.294], [3.339, 6.071, 13.219], [2.249, 2.112, 12.776], [0.896, 4.486, 9.886], [0.984, 4.418, 8.259], [2.725, 1.204, 10.3], [2.83, 10.045, 13.458], [9.368, 2.627, 7.753], [0.944, 2.577, 19.488], [7.318, 6.586, 5.598], [1.026, 5.926, 6.002], [5.529, 4.662, 6.143], [0.421, 9.911, 20.238], [3.828, 6.405, 22.682], [6.315, 1.159, 24.441], [3.828, 9.905, 22.683], [9.446, 2.81, 20.126], [6.357, 6.406, 22.484], [1.11, 6.401, 22.505], [4.913, 1.35, 20.801], [6.314, 4.656, 24.438], [3.515, 1.151, 24.502], [3.342, 2.162, 18.477], [8.754, 8.153, 24.504], [1.069, 4.652, 24.461], [6.315, 8.162, 24.434], [9.084, 2.898, 22.69], [5.411, 9.961, 18.733], [4.578, 6.942, 14.991], [7.809, 2.075, 16.72], [10.033, 1.025, 20.924], [2.617, 4.663, 20.262], [7.618, 1.394, 20.175], [6.356, 9.912, 22.48], [2.366, 6.402, 24.085], [8.522, 6.364, 18.027], [1.193, 6.086, 20.358], [5.932, 4.485, 16.491], [10.202, 1.15, 22.984], [6.573, 10.112, 20.393], [7.607, 9.903, 24.069], [6.464, 6.416, 15.767], [1.111, 9.903, 22.504], [7.854, 4.061, 20.312], [5.004, 8.578, 20.871], [2.366, 2.901, 24.084], [6.112, 2.549, 15.646], [10.199, 4.65, 22.987], [4.426, 4.997, 17.743], [7.607, 6.403, 24.071], [2.366, 9.902, 24.085], [9.084, 9.901, 22.688], [5.137, 4.529, 20.747], [0.812, 3.718, 16.434], [6.359, 2.901, 22.482], [2.739, 2.528, 20.236], [3.071, 1.545, 15.295], [7.866, 8.829, 19.78], [7.607, 2.899, 24.07], [3.514, 8.152, 24.501], [4.946, 4.655, 22.965], [6.239, 2.888, 20.094], [4.314, 5.843, 19.434], [1.112, 2.896, 22.502], [3.83, 2.904, 22.686], [9.76, 4.882, 17.281], [3.649, 9.356, 19.516], [0.622, 5.98, 18.493], [4.945, 8.156, 22.963], [4.947, 1.155, 22.964], [2.811, 6.841, 15.83], [1.07, 8.154, 24.462], [8.753, 4.649, 24.502], [5.16, 8.648, 15.89], [10.2, 8.153, 22.986], [9.27, 2.848, 18.104], [0.048, 7.972, 20.78], [4.609, 4.798, 15.036], [1.071, 1.154, 24.461], [8.757, 1.149, 24.503], [2.303, 0.174, 20.232], [9.084, 6.402, 22.692], [3.513, 4.654, 24.499], [2.79, 7.401, 19.486], [6.405, 3.054, 18.108], [7.665, 7.343, 12.373], [10.25, 4.716, 20.85], [0.27, 9.879, 18.302], [1.341, 1.653, 17.297], [8.761, 6.511, 14.492], [8.135, 4.308, 16.129], [7.921, 6.434, 20.293], [5.858, 2.578, 13.233], [5.955, 6.842, 19.032], [8.828, 1.552, 15.057], [7.207, 0.233, 16.968], [1.847, 4.912, 14.749], [9.608, 8.407, 13.415], [2.107, 3.708, 10.597], [2.983, 9.586, 17.623], [4.833, 0.372, 16.454], [6.995, 8.266, 17.479], [10.494, 6.243, 15.882], [1.337, 7.905, 17.231]]}, "structure_after_r2SCAN": {"cell_angstrom": [10.5, 10.5, 30.0], "elements": "Si Si Si O O Si O Si O O O O O Si O Si O Si O O O Si O O Si O O O O O Si Si Si O Si Si O Si O O O O Si O Si O O O O O Si Si O O O Si Si O O O Si O O Si O O O O O O O O Hf O O O Hf O O O O O O O O O O O Hf Hf O O O O Hf O Hf Hf Hf Hf Hf O O O O Hf O Hf O Hf Hf O O O O Hf O O Hf O Hf Hf Hf O O Hf Hf O Hf Hf O O O O Hf O O O O O O O O O O O O O Pr Pr O Pr Pr O O O Pr O O O Pr Pr O Pr", "tags": "10000010011110101010001000001111110011000001101000111111111011110110100012221221221222211111122111212121121212221121112221122111221221211122122111111111111111111111", "positions_angstrom": [[4.457, 6.513, 12.034], [4.351, 6.326, 9.079], [2.448, 8.462, 8.23], [2.838, 4.144, 6.39], [7.627, 9.33, 5.532], [5.653, 1.527, 7.979], [5.199, 0.707, 9.26], [7.677, 0.293, 6.226], [6.146, 0.677, 6.66], [10.622, 5.42, 12.943], [5.871, 5.696, 11.866], [3.814, 6.556, 10.584], [4.81, 7.94, 12.891], [7.079, 5.138, 6.332], [7.766, 1.897, 12.081], [1.261, 4.443, 6.64], [10.115, 3.886, 10.688], [0.442, 7.311, 6.581], [4.348, 9.63, 11.095], [1.574, 8.473, 6.846], [0.241, 3.421, 5.838], [9.214, 2.897, 6.155], [8.229, 4.708, 12.399], [8.537, 1.519, 5.496], [8.112, 7.9, 6.162], [5.745, 7.101, 8.92], [7.882, 7.853, 7.783], [10.353, 6.924, 8.031], [10.271, 3.021, 13.295], [8.12, 9.736, 11.581], [0.276, 7.334, 9.605], [8.68, 0.765, 11.456], [8.988, 8.451, 12.054], [0.956, 6.017, 10.236], [7.291, 6.694, 8.772], [4.309, 4.074, 7.068], [5.446, 0.11, 13.455], [7.435, 5.93, 11.641], [3.362, 9.729, 8.578], [4.557, 2.524, 7.381], [8.149, 4.062, 5.771], [8.451, 0.153, 7.644], [8.473, 1.536, 8.513], [9.743, 7.94, 10.69], [3.877, 0.052, 9.857], [7.405, 5.312, 7.924], [1.414, 8.461, 9.47], [3.285, 7.091, 8.144], [7.002, 2.208, 8.582], [9.685, 7.836, 5.728], [4.47, 9.594, 12.71], [9.84, 4.194, 12.259], [7.925, 6.176, 10.146], [4.598, 2.907, 11.373], [10.056, 0.66, 12.343], [10.167, 1.444, 13.746], [2.568, 0.946, 13.902], [9.082, 1.126, 9.934], [1.04, 0.905, 14.466], [4.376, 4.826, 8.503], [3.082, 2.512, 11.233], [3.596, 5.843, 13.161], [2.574, 2.171, 12.798], [0.937, 4.449, 9.876], [0.984, 4.418, 8.259], [2.815, 1.163, 10.351], [2.974, 9.976, 13.307], [9.368, 2.627, 7.753], [1.363, 2.372, 19.291], [7.318, 6.586, 5.598], [1.026, 5.926, 6.002], [5.529, 4.662, 6.143], [0.76, 9.674, 19.981], [4.225, 6.165, 22.415], [6.712, 0.918, 24.174], [4.225, 9.664, 22.417], [9.863, 2.588, 19.891], [6.754, 6.165, 22.218], [1.507, 6.161, 22.239], [5.294, 1.108, 20.554], [6.711, 4.416, 24.172], [3.912, 0.911, 24.235], [3.773, 1.931, 18.262], [9.152, 7.912, 24.238], [1.466, 4.411, 24.195], [6.712, 7.921, 24.168], [9.481, 2.658, 22.423], [5.762, 9.705, 18.47], [4.886, 6.64, 14.874], [8.158, 1.765, 16.58], [10.405, 0.791, 20.662], [3.025, 4.458, 20.004], [7.988, 1.152, 19.929], [6.754, 9.672, 22.214], [2.763, 6.162, 23.818], [8.95, 6.256, 17.694], [1.609, 5.855, 20.113], [6.38, 4.232, 16.281], [10.599, 0.91, 22.718], [6.93, 9.889, 20.13], [8.004, 9.663, 23.802], [6.837, 6.226, 15.615], [1.508, 9.663, 22.237], [8.265, 3.862, 20.035], [5.338, 8.351, 20.602], [2.763, 2.66, 23.818], [6.461, 2.237, 15.515], [10.596, 4.409, 22.72], [4.856, 4.9, 17.445], [8.004, 6.162, 23.805], [2.763, 9.662, 23.819], [9.481, 9.66, 22.421], [5.478, 4.249, 20.49], [1.158, 3.504, 16.221], [6.756, 2.661, 22.215], [3.178, 2.334, 20.011], [3.392, 1.368, 15.213], [8.248, 8.623, 19.554], [8.004, 2.659, 23.804], [3.912, 7.912, 24.234], [5.343, 4.414, 22.699], [6.656, 2.676, 19.876], [4.734, 5.639, 19.192], [1.509, 2.656, 22.236], [4.227, 2.663, 22.419], [10.152, 4.633, 17.044], [3.992, 9.144, 19.239], [0.964, 5.725, 18.283], [5.342, 7.916, 22.696], [5.344, 0.914, 22.698], [3.144, 6.474, 15.71], [1.468, 7.913, 24.195], [9.15, 4.409, 24.236], [5.444, 8.373, 15.706], [10.597, 7.912, 22.72], [9.678, 2.573, 17.881], [0.403, 7.716, 20.511], [5.24, 4.489, 14.656], [1.468, 0.914, 24.195], [9.154, 0.908, 24.237], [2.644, -0.072, 19.963], [9.482, 6.162, 22.426], [3.91, 4.414, 24.233], [3.163, 7.178, 19.184], [6.804, 2.858, 17.903], [7.798, 7.293, 12.41], [10.652, 4.499, 20.598], [0.633, 9.673, 18.053], [1.737, 1.414, 17.136], [8.976, 6.387, 14.442], [8.499, 4.091, 15.939], [8.464, 6.251, 20.021], [5.924, 2.496, 13.188], [6.421, 6.559, 18.909], [9.108, 1.306, 14.907], [7.579, -0.062, 16.806], [1.933, 4.752, 14.446], [9.722, 8.388, 13.466], [2.169, 3.694, 10.597], [3.302, 9.421, 17.358], [5.184, 0.117, 16.222], [7.304, 8.028, 17.291], [10.855, 6.031, 15.661], [1.683, 7.631, 17.047]]}, "notes_on_the_results": {"known_limit": "Where our DFT code holds a lanthanide's 4f shell in the core, it uses pslibrary's PAW files with an added f projector. That projector was set by agreement with VASP, so a repeat in VASP isn't wholly independent. "}, "run_times": ["melt and quench of 2 cells with the learned potential PET-MAD, 64 runs (164 atoms): 1,977 to 4,476 s each on 4 vCPUs (AMD EPYC, Intel Xeon).", "r²SCAN relaxation in our DFT code, 128 runs (164 atoms): 141 to 1,120 s each on 16 vCPUs (AMD EPYC, Intel Xeon).", "HSE06 single point in our DFT code, 4 runs (164 atoms): 504 to 854 s each on 16 vCPUs (AMD EPYC, Intel Xeon)."]}